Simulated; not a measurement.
{"formula": "Ba4PdAg", "space_group": "C2/c", "property": "magnetic ground state among collinear orders", "method": {"name": "r²SCAN+rVV10", "program": "dft", "known_error": "On metals with no moment on V to Ni or in an f shell in our tests, it told rightly whether a magnet has a net moment or is an antiferromagnet in 4 of 7, gave moments to 7 of 18 that have no magnetic order, and made weak magnets' moments several times too large. Its competing phases and elements may have used any of our builds. Put on one zero, their energies agreed within 0.13 meV per atom in nine of ten, but about one magnetic run in fifty ended in another state."}, "notes": ["The polarisation is averaged over about 0.1 eV."], "caution": "Some of these results are doubtful; see the notes after them.", "values": {"magnetic_order": "ferromagnetic", "kind_of_order_is_decided_in_this_method": false, "net_moment_μB_per_formula_unit": 0.4, "magnetisation_T": 0.017, "spin_polarisation_at_fermi_level_percent": 9, "list_of_orders": [{"order": "parallel spins", "energy_meV_per_magnetic_atom": 0}, {"order": "no moments", "energy_meV_per_magnetic_atom": 7.6}]}, "structure": {"cell": {"a": 9.487, "b": 18.262, "c": 8.008, "beta": 125.66}, "sites": [["Ba", "8f", 0.2335, 0.1869, 0.2422], ["Ba", "8f", 0.2363, 0.0547, 0.7357], ["Pd", "4e", 0, 0.0692, 0.25], ["Ag", "4e", 0, 0.5715, 0.25]], "relaxed_in": "r²SCAN+rVV10", "starting_structure": "a calculated one from the Alexandria database"}, "ground_state": {"method": "r²SCAN+rVV10", "program": "dft", "energy_above_hull_meV_per_atom": 56}, "notes_on_the_results": {"notes": ["By their coarse meshes of k-points, the list's energies can be several meV off.", "The magnetic order is undecided, since no order with opposed spins was tried. The values are for parallel spins. The moment lies between the atoms. DFT often gives a metal weak moments that the real one lacks, so this one's may not be real.", "This is the lowest state found from two collinear starts. The list's distances and energies, per Pd or Ag atom, are from rougher runs with fewer k-points, on the structure relaxed from parallel spins. With the two compared states relaxed and with the full k-points, the best other state lies 8.4 meV per Pd or Ag atom higher. Most of the moment lies outside the spheres of the atoms that count as magnetic, so these energies aren't couplings between those atoms' spins."]}}